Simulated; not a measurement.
{"series": "Rh(CH2CHCH2)(CH2CHCH)*, on the clean faces of conductors", "what_changes": "the face", "about": "These values are gathered from the members' own records, and the series may have further members that aren't given here. A pair of members is compared in the methods that have both. The methods disagree on it if two put it in opposite orders, each by more than any stated margin, and it's otherwise too close to tell if one is within that margin. Signs are counted likewise. A percentage is null where the mean size is within the margin. Agreement between methods doesn't show that they're right.", "quantities": [{"quantity": "the energy of Rh(solid) + 6 CH4(g) → Rh(CH2CHCH2)(CH2CHCH)* + 7.5 H2(g), in eV", "methods_and_checks": ["Plane-wave PAW DFT. rev-vdW-DF2 made the structures and vibrations, from starts that learned potentials proposed, and r²SCAN+rVV10, optB88-vdW and RPBE are single points on those structures. optB88-vdW is close kin to rev-vdW-DF2, so their agreement shows little, and RPBE has no dispersion, so it binds large fragments too weakly. A star marks what is adsorbed. Each fragment is alone in its cell on a clean face, where a film that grows is crowded and rough. Energies are electronic, with no zero-point energy unless they say so. Against 9 binding energies of H, O and small molecules on Ru, Rh and Ir, derived from measurements, the mean absolute error was 0.33 eV (29% of the mean size) in rev-vdW-DF2, 0.49 (43%) in r²SCAN+rVV10, 0.33 (29%) in optB88-vdW and 0.29 (25%) in RPBE. In rev-vdW-DF2, all of them were too strong. RPBE's error is mostly that of NH₃ and two alkanes, which it binds too weakly or not at all. In rev-vdW-DF2, 7 differences between them of over 0.2 eV (0.61 on average) were 25% off, and 100% had the right sign. So rev-vdW-DF2 missed our pass mark (0.2 eV and 25%, with differences under 50% off and 85% right in sign). Trends between faces are barely tested. No measured case had a halogen, a precursor or a large ligand, or was on Mo or a compound. In all 26 whole reactions that were checked against tabulated enthalpies (of metal halides, carbonyls and RuO₄), all four methods put the way from the gaseous precursor to the film too far uphill, by a mean 1.6 to 1.9 eV a molecule (47% to 57% of the mean size). Their spread doesn't show this error, and how it's shared among the steps is unknown."], "members": [{"member": "MnP-type RhSi(011)", "note": "In DFT 1 of its 4 starts didn't stay whole, and the lowest of those became Rh(CH2CHCH2)* + CH2CHCH*, so this minimum may be a high and short-lived one, whose energy is no guide to how strongly the face binds it.", "rev-vdW-DF2": 4.91, "r²SCAN+rVV10": 5.41, "optB88-vdW": 4.86, "RPBE": 6.9}, {"member": "Rh(100)", "rev-vdW-DF2": 4.31, "r²SCAN+rVV10": 4.56, "optB88-vdW": 4.32, "RPBE": 6.7}, {"member": "Rh(111)", "rev-vdW-DF2": 4.97, "r²SCAN+rVV10": 5.28, "optB88-vdW": 4.92, "RPBE": 7.14}, {"member": "Rh(211)", "rev-vdW-DF2": 3.9, "r²SCAN+rVV10": 4.15, "optB88-vdW": 4.02, "RPBE": 6.3}, {"member": "RhAl(110)", "rev-vdW-DF2": 5.04, "r²SCAN+rVV10": 5.5, "optB88-vdW": 5.04, "RPBE": 6.93}], "agreement": {"margin": 0.05, "all methods but RPBE": {"on_each_member's_sign": {"agree": 5, "disagree": 0}, "on_each_pair's_order": {"agree": 9, "disagree": 1}}, "all methods": {"on_each_member's_sign": {"agree": 5, "disagree": 0}, "on_each_pair's_order": {"agree": 7, "disagree": 2, "too_close_to_tell": 1}}, "r²SCAN+rVV10 against rev-vdW-DF2": {"on_each_member's_sign": {"agree": 5, "disagree": 0}, "on_each_pair's_order": {"agree": 9, "disagree": 1}, "mean_difference": 0.354, "mean_absolute_difference_as_percent_of_the_mean_size": 7.7, "mean_absolute_difference_in_changes_between_members_as_percent_of_their_mean_size": 24.1}, "optB88-vdW against rev-vdW-DF2": {"on_each_member's_sign": {"agree": 5, "disagree": 0}, "on_each_pair's_order": {"agree": 10, "disagree": 0}, "mean_difference": 0.006, "mean_absolute_difference_as_percent_of_the_mean_size": 1.0, "mean_absolute_difference_in_changes_between_members_as_percent_of_their_mean_size": 13.6}, "RPBE against rev-vdW-DF2": {"on_each_member's_sign": {"agree": 5, "disagree": 0}, "on_each_pair's_order": {"agree": 8, "disagree": 1, "too_close_to_tell": 1}, "mean_difference": 2.17, "mean_absolute_difference_as_percent_of_the_mean_size": 46.9, "mean_absolute_difference_in_changes_between_members_as_percent_of_their_mean_size": 48.3}}}]}